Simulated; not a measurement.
{"formula": "Nb3VC2P2", "space_group": "P3m1", "property": "optical response and colour of a metal", "method": {"name": "r²SCAN", "program": "dft", "known_error": "In our tests on 21 metals, its reflectance near 633 nm missed the measured one by 4 percentage points in the median, but by 19 to 28 in copper, TiN and AuAl₂, and in an earlier test by 38 in VN."}, "notes": ["The spectrum is that of independent particles, without local fields or spin–orbit coupling. The free electrons' damping isn't calculated, but taken as 0.1 eV. The transitions between bands are smeared by 0.1 eV, and their lifetimes, which would smooth peaks and dips, are left out.", "A reflectance is a flat surface's at normal incidence, and the colour is that of its mirror reflection in daylight. They and ε are means over polarisations. The film is free-standing and has that mean ε, and the sunlight is AM1.5G. The sphere is far smaller than the wavelength, and a value for a range is a mean over photon energy.", "The lowest plasmon is taken as the first energy at which ε₁ rises through zero with an ε₂ under 2, or under 5 if that zero is sharp. The strongest peak of energy loss can lie far higher. Over 8 eV ε₁ often grazes zero, so the plasmon can be many eV wide, and another zero could have counted. Its energy hasn't been tested against measurement."], "values": {"unscreened_plasma_energy_of_free_electrons_eV": 4.47, "polarisation_of_plasmon_and_onset": "none, as they are those of the mean ε", "lowest_plasmon_eV": 22.04, "interband_onset_eV": null, "reflectance_percent": {"450 nm": 48, "550 nm": 50, "633 nm": 54, "650 nm": 54}, "permittivity_at_633_nm": {"ε1": 0.41, "ε2": 21}, "interband_ε2": {"0.5 eV": 54, "0.75 eV": 42, "1 eV": 39, "1.25 eV": 32, "1.5 eV": 23, "2 eV": 20, "3 eV": 15, "5 eV": 11}, "colour_CIELAB": {"L*": 76, "a*": 1, "b*": 2, "C*": 3}, "sunlight_absorbed_by_an_opaque_piece_percent": 43, "daylight_through_a_10_nm_film_percent": 24, "width_of_hyperbolic_range_eV": 0.0, "absorption_of_a_small_sphere_in_water_um2_per_um3": {"400 to 700 nm": 13, "700 to 1350 nm": 5.2}, "mean_interband_ε2_from_800_to_2500_nm": 37}, "structure": {"cell": {"a": 3.254, "c": 11.351}, "sites": [["Nb", "1a", 0, 0, 0], ["Nb", "1a", 0, 0, 0.3082], ["Nb", "1b", "1/3", "2/3", 0.5149], ["V", "1b", "1/3", "2/3", 0.8088], ["C", "1c", "2/3", "1/3", 0.4113], ["C", "1c", "2/3", "1/3", 0.8952], ["P", "1a", 0, 0, 0.6692], ["P", "1b", "1/3", "2/3", 0.1537]], "relaxed_in": "r²SCAN", "starting_structure": "a calculated one from the Open Quantum Materials Database"}, "ground_state": {"method": "r²SCAN", "program": "dft", "energy_above_hull_meV_per_atom": 51, "magnetic_order": "none"}, "notes_on_the_results": {"notes": ["The mean ε₁ first rises through zero at 1.53 eV, but with an ε₂ of 24 that is too damped to count as a plasmon. The lowest zero that is sharp, or has little loss, is the plasmon at 22.04 eV.", "The mean ε₂ of the transitions between bands is already over 1 at 0.3 eV, the lowest energy that is looked at, so no onset is given. A clear window, in which it stays under 1 just above the plasmon, is looked for only where the plasmon lies under 5 eV.", "At 633 nm, by axis, ε is 3.0 + 19i across c and −4.8 + 26i along c. Depending on the polarisation, it reflects 50% across c and 61% along c, a contrast of 11 points.", "The absorption of a small sphere of it in water has no strong, clear peak between 0.5 and 5 eV, but rises to 45 μm² per μm³ by 5 eV. The sphere's plasmon needs ε₁ near −3.5 and a small ε₂.", "From 1.48 eV to 4.36 eV, ε₁ is negative for one polarisation and positive for another, and that is the widest of several such stretches. But to count as hyperbolic it has to be larger in size than ε₂ in both, and no such range is 0.05 eV wide. Within that stretch it comes nearest at 3.48 eV, where ε is 6.9 + 16i across c and −3.0 + 14i along c."]}, "run_times": {"this_property": ["r²SCAN single point with independent-particle optics (8 atoms, 676 k-points, 92 bands, k·p interpolation between the k-points): 71 s on 4 vCPUs (AMD EPYC)."]}}